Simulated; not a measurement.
{"formula": "SiTe", "space_group": "Cm", "property": "effective masses", "method": {"name": "r²SCAN+rVV10 without spin–orbit coupling or phonons, as the bare bands' conductivity masses, averaged over each edge's carriers at 300 K", "program": "The DFT code and BoltzTraP2 26.3.1", "known_error": "In our tests against HSE06 with spin–orbit coupling, r²SCAN's mean masses were 8% off for the electrons of 12 semiconductors and 13% off for the holes of nine, which were mostly too light."}, "notes": ["A carrier's mass is the harmonic mean over directions.", "The distance to the next band is the least at one k-point, among the states within 0.1 eV of the edge.", "Spin–orbit coupling on its heavy atoms can change the masses markedly.", "Coordinates of k are in the reciprocal axes of the conventional cell.", "The remaining notes are on the crystal's structure and ground state.", "Without spin–orbit coupling, a narrow gap in r²SCAN+rVV10 of a compound of Sb, Te, Hg or Tl can be too wide as well as too narrow."], "caution": "The crystal's structure or ground state is in some doubt; see the notes after the results.", "structure": {"cell": {"a": 4.872, "b": 13.994, "c": 4.088, "beta": 118.09}, "sites": [["Si", "2a", 0, 0, 0], ["Si", "2a", 0.2804, 0, 0.6528], ["Te", "4b", 0.1362, 0.3577, 0.7643]], "relaxed_in": "r²SCAN+rVV10", "starting_structure": "a calculated one from the Alexandria database"}, "values": {"electron_mass_mₑ": 0.44, "electron_masses_by_direction_mₑ": {"at 5° from c": 0.21, "at 5° from the normal to the bc plane": 0.67, "along b": 1.6}, "electron_mass_within_layers_mₑ": 0.32, "electron_density_of_states_mass_mₑ": 0.99, "effective_density_of_conduction_states_at_300_K_per_cm3": 2.5e+19, "conduction_bottom_at": "near k = (0.23, 0.97, 0)", "distance_to_the_next_conduction_band_eV": 0.36, "hole_mass_mₑ": 0.5, "hole_masses_by_direction_mₑ": {"at 8° from c": 0.2, "at 8° from the normal to the bc plane": 1.1, "along b": 3.8}, "hole_mass_within_layers_mₑ": 0.34, "hole_density_of_states_mass_mₑ": 1.6, "effective_density_of_valence_states_at_300_K_per_cm3": 5.2e+19, "valence_top_at": "near k = (0.51, 0.06, −0.1)", "distance_to_the_next_valence_band_eV": 0.55}, "ground_state": {"method": "r²SCAN+rVV10", "program": "dft", "energy_above_hull_meV_per_atom": 113, "magnetic_order": "none"}, "notes_on_the_results": {"notes": ["The remaining notes are on the crystal's structure and ground state.", "Another structure of this formula, one from Alexandria in space group Cmc2_1, lies 55 meV per atom below the crystal."]}, "run_times": {"this_property": ["r²SCAN+rVV10 single point with band energies, 3 runs (4 atoms, 189 k-points): from 8 s (bands at 2 k-points) to 20 s (bands at 247 k-points) on 4 vCPUs (AMD EPYC), summing to 45 s.", "r²SCAN+rVV10 single point with band energies, 3 runs (4 atoms, 189 k-points): from 4 s to 7 s (both of those: bands at 320 k-points) on 16 vCPUs (AMD EPYC), summing to 18 s.", "BoltzTraP2, band interpolation and Boltzmann transport (4 atoms, 4 bands, 620 irreducible k-points): 7 s on 4 vCPUs (Intel Xeon).", "Together these used 8.3 vCPU-minutes."]}}